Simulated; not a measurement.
{"formula": "AgSeS", "space_group": "P2/m", "property": "optical response and colour of a metal", "method": {"name": "r²SCAN", "program": "dft", "known_error": "In our tests on 21 metals, its reflectance near 633 nm missed the measured one by 4 percentage points in the median, but by 19 to 28 in copper, TiN and AuAl₂, and in an earlier test by 38 in VN."}, "notes": ["The spectrum is that of independent particles, without local fields or spin–orbit coupling. The free electrons' damping isn't calculated, but taken as 0.1 eV. The transitions between bands are smeared by 0.1 eV, and their lifetimes, which would smooth peaks and dips, are left out.", "A reflectance is a flat surface's at normal incidence, and the colour is that of its mirror reflection in daylight. They and ε are means over polarisations. The film is free-standing and has that mean ε, and the sunlight is AM1.5G. The sphere is far smaller than the wavelength, and a value for a range is a mean over photon energy. The dip is the lowest clear local minimum from 390 to 750 nm, and its place is only rough.", "r²SCAN puts the filled d bands of Ag too high, so any transitions from them begin too low, in a true metal by some tenths of an eV.", "The lowest plasmon is taken as the first energy at which ε₁ rises through zero with an ε₂ under 2, or under 5 if that zero is sharp. The strongest peak of energy loss can lie far higher."], "structure": {"cell": {"a": 5.111, "b": 3.974, "c": 6.481, "beta": 90.75}, "sites": [["Ag", "1a", 0, 0, 0], ["Ag", "1h", 0.5, 0.5, 0.5], ["Se", "2m", 0.1768, 0, 0.611], ["S", "2n", 0.342, 0.5, 0.0918]], "relaxed_in": "r²SCAN", "starting_structure": "a calculated one from the Alexandria database"}, "values": {"unscreened_plasma_energy_of_free_electrons_eV": 4.54, "least_unscreened_plasma_energy_over_polarisations_eV": 4.09, "polarisation_of_plasmon_and_onset": "in the direction in which the crystal conducts best", "lowest_plasmon_eV": 1.94, "interband_onset_eV": null, "width_of_clear_window_above_plasmon_eV": 0.0, "reflectance_percent": {"450 nm": 15, "550 nm": 11, "633 nm": 22, "650 nm": 29}, "permittivity_at_633_nm": {"ε1": 0.16, "ε2": 1.6}, "dip_in_reflectance": {"wavelength_nm": 560, "reflectance_percent": 10}, "interband_ε2": {"0.5 eV": 14, "0.75 eV": 13, "1 eV": 6.2, "1.25 eV": 3.0, "1.5 eV": 1.9, "2 eV": 1.4, "3 eV": 2.6, "5 eV": 5.8}, "colour_CIELAB": {"L*": 42, "a*": 14, "b*": -5, "C*": 15}, "sunlight_absorbed_by_an_opaque_piece_percent": 51, "daylight_through_a_10_nm_film_percent": 81, "width_of_hyperbolic_range_eV": 0.0, "absorption_of_a_small_sphere_in_water_um2_per_um3": {"400 to 700 nm": 17, "700 to 1350 nm": 29}, "mean_interband_ε2_from_800_to_2500_nm": 7.3}, "ground_state": {"method": "r²SCAN", "program": "dft", "energy_above_hull_meV_per_atom": 15, "magnetic_order": "none"}, "notes_on_the_results": {"notes": ["The free electrons' plasma energy is 4.54 eV (5.1 along a, 4.4 along b and 4.1 along c). The plasmon is given for light polarised in the direction in which the crystal conducts best. With the transitions between bands, the lowest plasmon lies at 1.94 eV, where that polarisation's ε₁ rises through zero and ε₂, with the free electrons' part, is 1.5.", "Up to 8 eV, the mean ε₂ of the transitions between bands has a local peak of 6.6 at 6.0 eV. For light polarised in the direction in which the crystal conducts best, the ε₂ of the transitions between bands is already over 1 at 0.3 eV, the lowest energy that is looked at, so no onset is given. It is over 1 at the plasmon, so no clear window, in which it would stay under 1, opens there.", "At 633 nm, by axis, ε is −0.75 + 1.2i along b, −0.13 + 1.6i at 29° from a and 1.4 + 2.0i at 30° from c. Depending on the polarisation, the reflectance runs from 11 to 35%, a contrast of 24 points.", "Between 0.5 and 5 eV, a small sphere of it in water absorbs with its most prominent peak at 1.68 eV, where its cross-section for each volume is 87 μm² per μm³ and ε is −3.4 + 1.4i for the polarisation that absorbs most. The sphere's plasmon needs ε₁ near −3.5 and a small ε₂.", "From 1.82 eV to 2.07 eV, ε₁ is negative for one polarisation and positive for another. But to count as hyperbolic it has to be larger in size than ε₂ in both, and no such range is 0.05 eV wide. Within that stretch it comes nearest at 1.95 eV, where ε is −0.82 + 1.2i along b and 1.3 + 2.0i at 30° from c."]}, "run_times": {"this_property": ["r²SCAN single point with independent-particle optics (6 atoms, 480 k-points, 240-point k-mesh for the optics, 80 bands, k·p interpolation between the k-points): 89 s on 4 vCPUs (Intel Xeon)."]}}